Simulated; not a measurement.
{"series": "Ti(N(CH3)2)*, on the clean faces of conductors", "what_changes": "the face", "about": "These values are gathered from the members' own records, and the series may have further members that aren't given here. A pair of members is compared in the methods that have both. The methods disagree on it if two put it in opposite orders, each by more than any stated margin, and it's otherwise too close to tell if one is within that margin. Signs are counted likewise. A percentage is null where the mean size is within the margin. Agreement between methods doesn't show that they're right.", "quantities": [{"quantity": "the energy of Ti(solid) + 2 CH4(g) + NH3(g) → Ti(N(CH3)2)* + 2.5 H2(g), in eV", "methods_and_checks": ["Plane-wave PAW DFT. rev-vdW-DF2 made the structures and vibrations, from starts that learned potentials proposed, and r²SCAN+rVV10, optB88-vdW and RPBE are single points on those structures. optB88-vdW is close kin to rev-vdW-DF2, so their agreement shows little, and RPBE has no dispersion, so it binds large fragments too weakly. A star marks what is adsorbed. Each fragment is alone in its cell on a clean face, where a film that grows is crowded and rough. Energies are electronic, with no zero-point energy unless they say so. Against 9 binding energies of H, O and small molecules on Ru, Rh and Ir, derived from measurements, the mean absolute error was 0.33 eV (29% of the mean size) in rev-vdW-DF2, 0.49 (43%) in r²SCAN+rVV10, 0.33 (29%) in optB88-vdW and 0.29 (25%) in RPBE. In rev-vdW-DF2, all of them were too strong. RPBE's error is mostly that of NH₃ and two alkanes, which it binds too weakly or not at all. In rev-vdW-DF2, 7 differences between them of over 0.2 eV (0.61 on average) were 25% off, and 100% had the right sign. So rev-vdW-DF2 missed our pass mark (0.2 eV and 25%, with differences under 50% off and 85% right in sign). Trends between faces are barely tested. No measured case had a halogen, a precursor or a large ligand, or was on Mo or a compound. In all 26 whole reactions that were checked against tabulated enthalpies (of metal halides, carbonyls and RuO₄), all four methods put the way from the gaseous precursor to the film too far uphill, by a mean 1.6 to 1.9 eV a molecule (47% to 57% of the mean size). Their spread doesn't show this error, and how it's shared among the steps is unknown."], "members": [{"member": "Al₃Ti(110)", "note": "It had the program's warning on its electronic state: unconfirmed state.", "rev-vdW-DF2": 1.13, "r²SCAN+rVV10": 1.06, "optB88-vdW": 1.05, "RPBE": 2.05}, {"member": "C49-TiSi₂(021)", "rev-vdW-DF2": -0.04, "r²SCAN+rVV10": 0.02, "optB88-vdW": -0.11, "RPBE": 0.74}, {"member": "C54-TiSi₂(111)", "rev-vdW-DF2": 0.27, "r²SCAN+rVV10": 0.4, "optB88-vdW": 0.19, "RPBE": 1.03}, {"member": "C54-TiSi₂(131)", "rev-vdW-DF2": 0.3, "r²SCAN+rVV10": 0.41, "optB88-vdW": 0.21, "RPBE": 1.43}, {"member": "TiN(100)", "rev-vdW-DF2": 2.2, "r²SCAN+rVV10": 2.21, "optB88-vdW": 2.0, "RPBE": 3.54}, {"member": "TiSi(210)", "rev-vdW-DF2": 1.28, "r²SCAN+rVV10": 1.37, "optB88-vdW": 1.18, "RPBE": 2.35}, {"member": "Ti₅Si₃(0001)", "note": "It has no spin in r²SCAN+rVV10, which would make the slab a stronger magnet. Its energy includes rev-vdW-DF2's change with spin less the clean slab's, of -0.03 eV. It had the program's warning on its electronic state: unconfirmed state.", "rev-vdW-DF2": 0.24, "r²SCAN+rVV10": 0.41, "optB88-vdW": 0.24, "RPBE": 1.48}, {"member": "γ-TiAl(110)", "note": "It has a moment, but r²SCAN+rVV10 would make the whole slab a magnet. So that method ran without spin, and its energy includes rev-vdW-DF2's change with spin, of -0.01 eV.", "rev-vdW-DF2": 0.91, "r²SCAN+rVV10": 1.05, "optB88-vdW": 0.82, "RPBE": 1.8}], "agreement": {"margin": 0.05, "all methods but RPBE": {"on_each_member's_sign": {"agree": 7, "disagree": 0, "too_close_to_tell": 1}, "on_each_pair's_order": {"agree": 24, "disagree": 0, "too_close_to_tell": 4}}, "all methods": {"on_each_member's_sign": {"agree": 7, "disagree": 1}, "on_each_pair's_order": {"agree": 24, "disagree": 0, "too_close_to_tell": 4}}, "r²SCAN+rVV10 against rev-vdW-DF2": {"on_each_member's_sign": {"agree": 7, "disagree": 0, "too_close_to_tell": 1}, "on_each_pair's_order": {"agree": 24, "disagree": 0, "too_close_to_tell": 4}, "mean_difference": 0.08, "mean_absolute_difference_as_percent_of_the_mean_size": 12.2, "mean_absolute_difference_in_changes_between_members_as_percent_of_their_mean_size": 10.6}, "optB88-vdW against rev-vdW-DF2": {"on_each_member's_sign": {"agree": 7, "disagree": 0, "too_close_to_tell": 1}, "on_each_pair's_order": {"agree": 25, "disagree": 0, "too_close_to_tell": 3}, "mean_difference": -0.0888, "mean_absolute_difference_as_percent_of_the_mean_size": 11.1, "mean_absolute_difference_in_changes_between_members_as_percent_of_their_mean_size": 6.6}, "RPBE against rev-vdW-DF2": {"on_each_member's_sign": {"agree": 7, "disagree": 0, "too_close_to_tell": 1}, "on_each_pair's_order": {"agree": 25, "disagree": 0, "too_close_to_tell": 3}, "mean_difference": 1.02, "mean_absolute_difference_as_percent_of_the_mean_size": 127.6, "mean_absolute_difference_in_changes_between_members_as_percent_of_their_mean_size": 30.0}}}]}